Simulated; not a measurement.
{"formula": "BaCaZn10", "space_group": "Pmmm", "property": "plasma frequency and Fermi velocity", "method": {"name": "r²SCAN", "program": "The DFT code and BoltzTraP2 26.3.1", "known_error": "In our tests on 28 metals, its plasma frequencies missed the measured ones by 13% in the median and were mostly too high, most of all in the magnets Fe and FeSn, at 1.7 and 2.6 times the measured."}, "notes": ["BoltzTraP2 interpolated the bands from 2864 irreducible k-points. The sums over the Fermi surface are at 300 K, without spin–orbit coupling. The plasma frequency is Drude's, unscreened. All electrons are taken to have one mean free path λ, which isn't calculated. Correlations that make electrons heavier are left out."], "structure": {"cell": {"a": 4.204, "b": 5.49, "c": 9.55}, "sites": [["Ba", "1a", 0, 0, 0], ["Ca", "1g", 0, 0.5, 0.5], ["Zn", "1d", 0.5, 0, 0.5], ["Zn", "1f", 0.5, 0.5, 0], ["Zn", "2q", 0, 0, 0.3439], ["Zn", "2r", 0, 0.5, 0.1814], ["Zn", "4v", 0.5, 0.2588, 0.2634]], "relaxed_in": "r²SCAN", "starting_structure": "a calculated one from the Alexandria database"}, "values": {"plasma_frequency_eV": 4.93, "rms_fermi_velocity_1e5_m_per_s": 7.05, "resistivity_times_mean_free_path_1e-16_ohm_m2": 15.6, "lowest_plasma_frequency_eV": 3.86, "highest_plasma_frequency_eV": 6.1, "resistivity_times_mean_free_path_along_best_axis_1e-16_ohm_m2": 11.2, "resistivity_times_mean_free_path_along_worst_axis_1e-16_ohm_m2": 21.8}, "ground_state": {"method": "r²SCAN", "program": "dft", "energy_above_hull_meV_per_atom": 47, "magnetic_order": "none"}, "notes_on_the_results": {"notes": ["The plasma frequency is 6.10 eV along a, 4.54 along b and 3.86 along c, with a root mean square of 4.93. On their own k-mesh, these sums have 0.34 states per eV and atom at the Fermi level.", "The resistivity times λ is 11.2 × 10⁻¹⁶ Ω m² along a, 17.7 along b and 21.8 along c, with a harmonic mean of 15.6."]}, "run_times": {"this_property": ["r²SCAN single point with band energies, 13 runs (12 atoms, 210 k-points): from 11 s (bands at 72 k-points) to 29 s (bands at 716 k-points) on 16 vCPUs (AMD EPYC), summing to 4.4 min.", "BoltzTraP2, band interpolation and Boltzmann transport, 5 runs (12 atoms): from 8 s (10 bands, 72 irreducible k-points) to 49 s (10 bands, 2,864 irreducible k-points) on 4 vCPUs (Intel Xeon), summing to 95 s.", "Together these used 77 vCPU-minutes."]}}